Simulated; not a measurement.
{"formula": "ScOCl", "space_group": "Pmmn", "property": "Seebeck coefficient against doping and temperature", "of": {"carriers": "electrons"}, "method": {"name": "Boltzmann equation at a constant relaxation time, on r²SCAN's bands with spin–orbit coupling and without rVV10", "program": "The DFT code and BoltzTraP2 26.3.1", "known_error": "In our only tests with gaps over 1 eV in r²SCAN, on three oxides and TiCoSb, whose gaps reach 2.2 eV, it fell short of all 14 measured coefficients, typically by a third. Our checks add no k-points between the lines that a note describes, so a value can occasionally be off by several times what they show, above all where many bands cross near an edge, as in a supercell."}, "notes": ["Each mass is that of one parabolic band with as many electrons and the same conductivity or Seebeck coefficient.", "While one sign of carrier conducts, the coefficient depends on how the relaxation time changes with energy, and not on its length. The second set of values has scattering in proportion to the density of states, which in doped crystals missed measurements by more, nearly always falling short, and sometimes had the wrong sign.", "Doping only moves the Fermi level in the static crystal's bands, which is crude at 10²¹ per cm³. Phonon drag and polarons are left out, and whether the crystal can be so doped or so heated isn't calculated.", "The remaining notes are on the crystal's structure and ground state.", "The gap in r²SCAN+rVV10 is typically 20 to 30% too narrow, by our tests."], "caution": "Some of these results are doubtful; see the notes after them.", "values": {"net_doping_per_cm3": [1e+18, 1e+19, 1e+20, 1e+21], "seebeck_coefficient_microvolt_per_K": {"300 K": [-649, -451, -255, -109], "600 K": [-755, -557, -361, -182], "900 K": [-814, -616, -418, -228]}, "seebeck_coefficient_with_scattering_by_density_of_states_microvolt_per_K": {"300 K": [-618, -420, -220, -33], "600 K": [-684, -486, -288, -103], "900 K": [-738, -540, -342, -152]}, "seebeck_coefficient_by_axis_microvolt_per_K": {"a": {"300 K": [-677, -479, -287, -158], "600 K": [-810, -612, -415, -228], "900 K": [-855, -657, -459, -262]}, "b": {"300 K": [-641, -443, -246, -87], "600 K": [-729, -531, -334, -153], "900 K": [-786, -588, -390, -200]}, "c": {"300 K": [null, null, null, null], "600 K": [null, null, null, -267], "900 K": [-890, -691, -492, -286]}}, "conductivity_over_relaxation_time_1e18_per_ohm_m_s": {"300 K": [0.014, 0.14, 1.4, 13], "600 K": [0.012, 0.12, 1.2, 11], "900 K": [0.0099, 0.099, 0.98, 9.2]}, "conductivity_over_relaxation_time_by_axis_1e18_per_ohm_m_s": {"a": {"300 K": [0.0088, 0.088, 0.89, 11], "600 K": [0.011, 0.11, 1.1, 12], "900 K": [0.012, 0.12, 1.2, 12]}, "b": {"300 K": [0.033, 0.33, 3.2, 26], "600 K": [0.025, 0.25, 2.4, 20], "900 K": [0.018, 0.18, 1.8, 16]}, "c": {"300 K": [null, null, null, null], "600 K": [null, null, null, 0.3], "900 K": [0.00029, 0.0029, 0.029, 0.31]}}, "fermi_level_above_the_conduction_band_bottom_eV": {"300 K": [-0.14, -0.08, -0.02, 0.09], "600 K": [-0.33, -0.21, -0.09, 0.05], "900 K": [-0.56, -0.38, -0.2, 0.0]}, "conductivity_mass_in_electron_masses": {"300 K": [2.0, 2.0, 2.1, 2.3], "600 K": [2.3, 2.4, 2.4, 2.6], "900 K": [2.9, 2.9, 2.9, 3.1]}, "seebeck_mass_in_electron_masses": {"300 K": [3.3, 3.3, 3.3, 4.0], "600 K": [3.8, 3.8, 3.8, 4.1], "900 K": [4.0, 4.0, 4.0, 4.1]}, "highest_power_factor_over_relaxation_time_1e10_W_per_m_K2_s": {"300 K": 15, "600 K": 36, "900 K": 48}, "doping_at_that_power_factor_per_cm3": {"300 K": 1e+21, "600 K": 1e+21, "900 K": 1e+21}, "seebeck_coefficient_at_that_power_factor_microvolt_per_K": {"300 K": -109, "600 K": -182, "900 K": -228}, "gap_of_these_bands_eV": 4.77}, "structure": {"origin_choice": 2, "cell": {"a": 3.46, "b": 3.941, "c": 8.097}, "sites": [["Sc", "2a", 0.25, 0.25, 0.1162], ["O", "2b", 0.25, 0.75, 0.0384], ["Cl", "2b", 0.25, 0.75, 0.6606]], "relaxed_in": "r²SCAN+rVV10", "starting_structure": "a calculated one from the Materials Cloud three-dimensional crystals database, as copied in the data set Massive Atomic Diversity"}, "ground_state": {"method": "r²SCAN+rVV10", "program": "dft", "energy_above_hull_meV_per_atom": 18, "magnetic_order": "none"}, "notes_on_the_results": {"notes": ["The bands have a gap of 4.77 eV, against a gap of 4.78 eV without spin–orbit coupling.", "Within 0.3 eV of their bottom, the conduction bands have minima at Γ (one valley), at the zone-boundary point k = (0, 0.5, 0) (one valley, shared by 2 bands, 0.10 eV higher) and at Γ (one valley, 0.12 eV higher). Here k is in the reciprocal axes of the conventional cell. Valleys with a barrier of under 15 meV between them count as one. Where two bands cross, the interpolation can make the crossing look like a valley.", "The sums count the calculated bands' states within 1.2 eV of the band edges, with BoltzTraP2's limit on the Fermi function's argument (fd._FD_XMAX) set to 60. For the second set, our script finds the mean squared velocity at each energy in bins of 0.005 meV, on up to eight randomly shifted k-meshes.", "BoltzTraP2 interpolated the bands from 632 k-points that symmetry leaves distinct, and misses further points near the edges by about 1 meV. The crystal's lattice planes lie up to 8.1 Å apart, so each k-point near a band edge was put on a line of 12 across the zone, at right angles to those planes. As a check, the sums were repeated with lines of half as many, and with a Fourier series that is smoother from one line to the next, each time with other random shifts. That changes the given tables of Seebeck coefficients and conductivities by 5% or less, with a coefficient's size taken as at least 86 μV/K and at most 500. Any that it changes by over 5%, or doesn't give, is null, as is an axis's coefficient wherever its conductivity is. So is any mass or power factor that rests on one, or itself changes by over 10%, or whose best doping isn't settled.", "The values without an axis are for grains of all orientations side by side. It can conduct under 5% as well along c as it does at best, so the coefficient there is of little use.", "The highest power factor is sought among the dopings of 10¹⁷ to 10²¹ per cm³ that give the coefficient the carriers' own sign, and leave the Fermi level within 0.5 eV of the gap. At 300, 600 and 900 K it is still rising at one of those limits.", "The remaining notes are on the crystal's structure and ground state.", "The crystal lies 18 meV per atom above another structure of this formula, one built by analogy with a form of YOCl, in space group R-3m."]}, "run_times": {"this_property": ["r²SCAN single point, 2 runs (6 atoms): 5 s (80 k-points) and 8 s (336 k-points) on 4 vCPUs (AMD EPYC).", "r²SCAN single point with band energies, 2 runs (6 atoms, 80 k-points): 5 s (bands at 4 k-points) and 9 s (bands at 127 k-points) on 4 vCPUs (AMD EPYC).", "r²SCAN+SOC single point with band energies, 2 runs (6 atoms, 80 k-points): 4 s (bands at 72 k-points) and 17 s (bands at 183 k-points) on 16 vCPUs.", "r²SCAN+SOC single point with band energies (6 atoms, 80 k-points, bands at 34 k-points): 9 s on 4 vCPUs (AMD EPYC).", "r²SCAN+SOC single point with band energies, 2 runs (6 atoms, 80 k-points): 30 s (bands at 193 k-points) and 34 s (bands at 192 k-points) on 4 vCPUs (Intel Xeon).", "BoltzTraP2, band interpolation and Boltzmann transport, 3 runs (6 atoms, 13 bands): from 40 s (632 irreducible k-points) to 43 s (359 irreducible k-points) on 4 vCPUs (AMD EPYC), summing to 2.1 min.", "BoltzTraP2, band interpolation and search for valleys (6 atoms, 13 bands, 253 irreducible k-points): 5 s on 4 vCPUs (AMD EPYC).", "Together these used 21 vCPU-minutes."]}}